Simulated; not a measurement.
{"formula": "CsPbVSe4", "space_group": "P2_1/m", "property": "electric field gradients and quadrupole couplings", "method": {"name": "r²SCAN+rVV10", "program": "dft", "known_error": "In our tests on 74 crystals, 83 quadrupole couplings of various elements lay typically 10% from the measured ones, and within 25% four times in five, though small ones can be far off."}, "notes": ["The gradients are for atoms at rest. Vzz is the tensor's principal value of largest size. A coupling is the size of eQVzz/h, for the isotope's tabulated quadrupole moment Q (Stone, IAEA, INDC(NDS)-0833, 2021). A site's number counts its element's sites in the structure's order.", "Spin–orbit coupling is left out, which can move the gradients at and beside Pb. In our tests it moved some heavy elements' by next to nothing, and Bi's in Bi₂Se₃ by over half.", "We haven't compared a gradient at Pb with measurement, so the known error doesn't cover it."], "caution": "The crystal's structure or ground state is in some doubt; see the notes after the results.", "values": {"sites": {"Cs": {"Vzz_1e21_V_per_m2": 3.68, "asymmetry": 0.36, "isotope": "133Cs", "quadrupole_coupling_size_MHz": 0.305, "highest_NQR_line_MHz": 0.065}, "Pb": {"Vzz_1e21_V_per_m2": 18.5, "asymmetry": 0.69}, "V": {"Vzz_1e21_V_per_m2": -1.29, "asymmetry": 0.46, "Vzz_axis": "at 81° to its shortest bond (to Se)", "isotope": "51V", "quadrupole_coupling_size_MHz": 1.62, "highest_NQR_line_MHz": 0.339}, "Se1": {"Vzz_1e21_V_per_m2": 7.97, "asymmetry": 0.23}, "Se2": {"Vzz_1e21_V_per_m2": 7.16, "asymmetry": 0.15}, "Se3": {"Vzz_1e21_V_per_m2": 4.13, "asymmetry": 0.44}}}, "structure": {"cell": {"a": 6.889, "b": 7.161, "c": 9.549, "beta": 108.4}, "sites": [["Cs", "2e", 0.2249, 0.25, 0.4291], ["Pb", "2e", 0.2528, 0.25, 0.9448], ["V", "2e", 0.6925, 0.25, 0.8195], ["Se", "2e", 0.8868, 0.25, 0.6661], ["Se", "2e", 0.893, 0.25, 0.0576], ["Se", "4f", 0.4818, -0.0028, 0.783]], "relaxed_in": "r²SCAN+rVV10", "starting_structure": "a calculated one from the Alexandria database"}, "ground_state": {"method": "r²SCAN+rVV10", "program": "dft", "energy_above_hull_meV_per_atom": 9, "magnetic_order": "none"}, "notes_on_the_results": {"notes": ["By Löwdin's projections, V's d orbitals hold 3.74 electrons, and dxy + dx²−y² − (dxz + dyz)/2 − dz² is −0.05, with z along the axis of Vzz. These counts move charge from anions to cations, so they compare only between sites with like neighbours, and to about 0.03 electron. A positive imbalance makes Vzz more positive, but uneven p orbitals, which aren't counted, often outweigh it.", "The remaining notes are on the crystal's structure and ground state.", "Spin–orbit coupling narrows the gap in r²SCAN+rVV10 little, if at all. In our tests on such compounds of Pb, Bi or Po, that gap was typically 20 to 30% narrower than HSE06's, which may itself be too wide."]}, "run_times": {"this_property": ["r²SCAN+rVV10 single point with electric field gradients (14 atoms, 90 k-points): 19 s on 16 vCPUs (Intel Xeon).", "r²SCAN+rVV10 single point (14 atoms, 90 k-points): 34 s on 16 vCPUs (Intel Xeon).", "Together these used 14 vCPU-minutes."]}}